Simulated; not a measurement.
{"formula": "BeP2O6", "space_group": "P2_1/c", "property": "band gap under pressure", "method": {"name": "r²SCAN, from cells of slightly less and more volume with the shape and atoms relaxed, at 0 K", "program": "dft", "known_error": "In our tests of r²SCAN on nine mostly stiff crystals without moments, the gap's dE/d ln V was on average 1.0 eV from the measured one and its dE/dP 7 meV per GPa, though a soft crystal's error per GPa can be many times that."}, "notes": ["The remaining notes are on the crystal's structure and ground state.", "The gap in r²SCAN is typically 20 to 30% too narrow, by our tests."], "structure": {"cell": {"a": 4.858, "b": 12.877, "c": 7.263, "beta": 113.15}, "sites": [["Be", "4e", 0.1371, 0.0668, 0.2629], ["P", "4e", 0.467, 0.65, 0.4198], ["P", "4e", 0.4798, 0.6314, 0.8301], ["O", "4e", 0.2238, 0.5717, 0.3399], ["O", "4e", 0.2396, 0.5522, 0.7671], ["O", "4e", 0.2447, 0.1139, 0.4871], ["O", "4e", 0.2687, 0.1381, 0.1325], ["O", "4e", 0.3229, 0.7377, 0.8508], ["O", "4e", 0.4095, 0.1564, 0.8435]], "relaxed_in": "r²SCAN", "starting_structure": "a measured one from the Crystallography Open Database"}, "values": {"gap_slope_with_pressure_meV_per_GPa": 58.1, "gap_slope_with_log_volume_eV": -2.32, "least_direct_gap_slope_with_log_volume_eV": -1.38, "hydrostatic_bulk_modulus_GPa": 39.9}, "ground_state": {"method": "r²SCAN", "program": "dft", "energy_above_hull_meV_per_atom": 0, "band_gap_eV": 6.98, "magnetic_order": "none"}, "notes_on_the_results": {"notes": ["With 2% less and more volume (steps of 0.02 in ln V), and the shape and atoms relaxed, the pressure changes by +0.88 and −0.71 GPa, which is a bulk modulus of 39.9 GPa. Each 1% of volume changes a by 0.58%, b by 0.29% and c by 0.09%, and the angles too.", "The r²SCAN gap changes by +49 meV when squeezed and by −44 meV when stretched, so dE/d ln V is −2.32 eV and dE/dP is 58.1 meV per GPa.", "The least direct gap changes by +31 meV when squeezed and by −24 meV when stretched, so its dE/d ln V is −1.38 eV and its dE/dP is 34.5 meV per GPa."]}, "run_times": {"this_property": ["r²SCAN relaxation in a fixed cell, 9 runs (36 atoms, 96 k-points): from 21 s (3 steps) to 57 s (6 steps) on 16 vCPUs (AMD EPYC), summing to 4.9 min.", "r²SCAN single point with band energies, 3 runs (36 atoms, 24 k-points, bands at 33 k-points): 10 to 12 s each on 16 vCPUs (AMD EPYC), summing to 34 s.", "Together these used 87 vCPU-minutes."]}}